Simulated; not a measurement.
{"formula": "Mg3Al2N4", "space_group": "C2/c", "property": "Seebeck coefficient against doping and temperature", "of": {"carriers": "holes"}, "method": {"name": "Boltzmann equation at a constant relaxation time, on r²SCAN's bands with spin–orbit coupling", "program": "The DFT code and BoltzTraP2 26.3.1", "known_error": "In our only tests with gaps over 1 eV in r²SCAN, on three oxides and TiCoSb, whose gaps reach 2.2 eV, it fell short of all 14 measured coefficients, typically by a third."}, "notes": ["BoltzTraP2 interpolated the bands from 332 k-points that symmetry leaves distinct, and misses further points near the edges by about 1 meV.", "Each mass is that of one parabolic band with as many holes and the same conductivity or Seebeck coefficient.", "The values without an axis are for grains of all orientations side by side. In so low a symmetry the axes are the conductivity's principal ones, which are found anew at each doping and temperature.", "While one sign of carrier conducts, the coefficient depends on how the relaxation time changes with energy, and not on its length. The second set of values has scattering in proportion to the density of states, which in doped crystals missed measurements by more, nearly always falling short, and sometimes had the wrong sign.", "Doping only moves the Fermi level in the static crystal's bands, which is crude at 10²¹ per cm³. Phonon drag and polarons are left out, and whether the crystal can be so doped or so heated isn't calculated.", "The remaining notes are on the crystal's structure and ground state.", "The gap in r²SCAN is typically 20 to 30% too narrow, by our tests."], "caution": "Some of these results are doubtful; see the notes after them.", "structure": {"cell": {"a": 9.879, "b": 7.23, "c": 5.436, "beta": 90.19}, "sites": [["Mg", "4e", 0, 0.0986, 0.25], ["Mg", "8f", 0.1121, 0.3748, 0.0308], ["Al", "8f", 0.19, 0.1241, 0.6067], ["N", "8f", 0.1195, 0.3364, 0.4348], ["N", "8f", 0.1419, 0.0909, 0.9338]], "relaxed_in": "r²SCAN", "starting_structure": "a calculated one from the Alexandria database"}, "values": {"net_doping_per_cm3": [1e+18, 1e+19, 1e+20, 1e+21], "seebeck_coefficient_microvolt_per_K": {"300 K": [658, 460, 265, 94], "600 K": [739, 541, 344, 157], "900 K": [788, 589, 392, 199]}, "seebeck_coefficient_with_scattering_by_density_of_states_microvolt_per_K": {"300 K": [621, 423, 228, 59], "600 K": [696, 497, 300, 111], "900 K": [740, 542, 344, 151]}, "seebeck_coefficient_by_axis_microvolt_per_K": {"best conducting": {"300 K": [641, 443, 247, 76], "600 K": [718, 520, 323, 136], "900 K": [767, 568, 371, 180]}, "second": {"300 K": [715, 516, 318, 127], "600 K": [783, 585, 387, 190], "900 K": [821, 622, 424, 227]}, "third": {"300 K": [704, 505, 307, 116], "600 K": [769, 571, 372, 176], "900 K": [810, 611, 413, 217]}}, "conductivity_over_relaxation_time_1e18_per_ohm_m_s": {"300 K": [0.017, 0.17, 1.7, 14], "600 K": [0.014, 0.14, 1.3, 12], "900 K": [0.011, 0.11, 1.1, 9.8]}, "conductivity_over_relaxation_time_by_axis_1e18_per_ohm_m_s": {"best conducting": {"300 K": [0.039, 0.39, 3.7, 26], "600 K": [0.026, 0.26, 2.5, 21], "900 K": [0.019, 0.19, 1.9, 16]}, "second": {"300 K": [0.0074, 0.074, 0.77, 9.5], "600 K": [0.0088, 0.088, 0.89, 9.2], "900 K": [0.0085, 0.085, 0.85, 8.4]}, "third": {"300 K": [0.0054, 0.054, 0.56, 6.4], "600 K": [0.0058, 0.058, 0.58, 5.7], "900 K": [0.0052, 0.052, 0.52, 5.0]}}, "fermi_level_below_the_valence_band_top_eV": {"300 K": [-0.14, -0.08, -0.02, 0.08], "600 K": [-0.34, -0.22, -0.1, 0.05], "900 K": [-0.55, -0.38, -0.2, 0.0]}, "conductivity_mass_in_electron_masses": {"300 K": [1.6, 1.6, 1.7, 2.0], "600 K": [2.1, 2.1, 2.1, 2.4], "900 K": [2.6, 2.6, 2.6, 2.9]}, "seebeck_mass_in_electron_masses": {"300 K": [3.6, 3.6, 3.6, 3.3], "600 K": [3.4, 3.4, 3.4, 3.2], "900 K": [3.2, 3.3, 3.2, 3.2]}, "highest_power_factor_over_relaxation_time_1e10_W_per_m_K2_s": {"300 K": 15, "600 K": 29, "900 K": 39}, "doping_at_that_power_factor_per_cm3": {"300 K": 4e+20, "600 K": 8e+20, "900 K": 1e+21}, "seebeck_coefficient_at_that_power_factor_microvolt_per_K": {"300 K": 161, "600 K": 171, "900 K": 199}, "gap_of_these_bands_eV": 3.47}, "ground_state": {"method": "r²SCAN", "program": "dft", "energy_above_hull_meV_per_atom": 97, "magnetic_order": "none"}, "notes_on_the_results": {"notes": ["The bands have a gap of 3.47 eV, against a gap of 3.47 eV without spin–orbit coupling.", "Within 0.3 eV of their top, the valence bands have maxima at Γ (one valley) and at a point near k = (0.38, 0.25, −0.35) (4 valleys, 0.22 eV lower). Here k is in the reciprocal axes of the conventional cell. Valleys with a barrier of under 15 meV between them count as one.", "The highest power factor is sought among the dopings of 10¹⁷ to 10²¹ per cm³ that give the coefficient the carriers' own sign, and leave the Fermi level within 0.5 eV of the gap. At 900 K it is still rising at one of those limits."]}, "run_times": {"this_property": ["r²SCAN+SOC single point with band energies, 3 runs (18 atoms, 50 k-points): from 16 s (bands at 59 k-points) to 36 s (bands at 183 k-points) on 16 vCPUs (AMD EPYC), summing to 75 s.", "BoltzTraP2, band interpolation and Boltzmann transport (18 atoms, 10 bands, 332 irreducible k-points): 6 s on 4 vCPUs (AMD EPYC).", "BoltzTraP2, band interpolation and search for valleys (18 atoms, 10 bands, 332 irreducible k-points): 3 s on 4 vCPUs (AMD EPYC).", "Together these used 21 vCPU-minutes."]}}